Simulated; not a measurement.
{"formula": "Y4MgSn4", "space_group": "Pnma", "property": "relaxed structure and formation energy", "method": {"name": "r²SCAN", "program": "dft", "known_error": "On alloys and other crystals with few anions or none in our tests, it missed measured formation enthalpies by 0.05 eV per atom and volumes by 1.5% on average. Its competing phases and elements may have used any of our builds. Put on one zero, their energies agreed within 0.13 meV per atom in nine of ten, but about one magnetic run in fifty ended in another state."}, "notes": ["A learned potential took the relaxation's first steps, and DFT finished it. No distortion of lower symmetry was looked for, except any that an order of spins or orbitals brings, so the crystal may be unstable against one.", "The values with spin–orbit coupling rest on a further run, with no atom moved. All the others leave it out.", "The hull is built from a list of measured and predicted phases of these elements, in the same method. Most of those were relaxed by a learned potential and then loosely by DFT, which in a few left the potential's cell as it was.", "In our tests the cohesive energies of 22 transition metals missed by 0.4 eV per atom on average, and a compound carries its elements' errors in proportion.", "The states at the Fermi level are averaged over about 0.1 eV.", "A label such as Y1 counts that element's sites, in the structure's order.", "The formation energy is relative to hcp Y (ferromagnetic in r²SCAN, unlike the real metal; the moments lower that metal by about 40 meV per Y atom), hcp Mg and grey Sn.", "Our list of phases has no other structure of this formula, so none was compared.", "r²SCAN puts grey tin, the reference for Sn, about 0.1 eV per atom too far below white tin, the metal (against the real difference in Mehl et al., arXiv:2010.07168). So a metal's formation energy can be about 0.1 eV too high for each Sn atom, as our fit to measured intermetallics also finds, with a wide scatter. That changes its energy above the hull only where elemental Sn is a competing phase."], "structure": {"cell": {"a": 7.622, "b": 15.481, "c": 8.194}, "sites": [["Y", "8d", 0.0008, 0.0918, 0.1833], ["Y", "8d", 0.1637, 0.6278, 0.3297], ["Mg", "4c", 0.1635, 0.25, 0.4912], ["Sn", "4c", 0.0244, 0.25, 0.9065], ["Sn", "4c", 0.3023, 0.25, 0.1508], ["Sn", "8d", 0.182, 0.0378, 0.5371]], "relaxed_in": "r²SCAN", "before_relaxation": {"source": "a guess, made by putting other elements into another crystal's structure, and relaxing or resizing it with learned potentials", "space_group": "Pnma", "cell": {"a": 7.619, "b": 15.588, "c": 8.173}, "sites": [["Y", "8d", 0.0005, 0.0928, 0.1801], ["Y", "8d", 0.1632, 0.6268, 0.33], ["Mg", "4c", 0.1662, 0.25, 0.4906], ["Sn", "4c", 0.0253, 0.25, 0.901], ["Sn", "4c", 0.3051, 0.25, 0.1491], ["Sn", "8d", 0.182, 0.037, 0.5379]]}}, "values": {"formation_energy_eV_per_atom": -0.797, "energy_above_hull_meV_per_atom": 0, "cohesive_energy_eV_per_atom": 4.27, "band_gap_eV": 0.0, "states_at_fermi_level_per_eV_per_atom": 0.5, "unenhanced_sommerfeld_coefficient_mJ_per_K2_per_mol_of_atoms": 1.19, "density_g_per_cm3": 5.87, "volume_Å3_per_atom": 26.86, "magnetic_order": "none", "formation_energy_with_spin_orbit_eV_per_atom": -0.799, "band_gap_with_spin_orbit_eV": 0.0, "states_at_fermi_level_with_spin_orbit_per_eV_per_atom": 0.51, "dimensions_of_bonding": 3, "is_polar": false, "nearest_neighbours_Å": {"Mg–Sn": 2.88, "Sn–Sn": 2.91, "Y–Sn": 3.01}, "neighbours": {"Y1": "7 Sn at 3.14 to 3.37 Å, 2 Mg at 3.73 and 3.83 Å and 4 Y (1 at 3.81, 1 at 3.90 and 2 at 3.96 Å)", "Y2": "6 Sn at 3.01 to 3.25 Å, 2 Mg at 3.46 and 3.61 Å and 3 Y (1 at 3.78, 1 at 3.81 and 1 at 3.90 Å)", "Mg": "6 Sn at 2.88 to 3.56 Å and 8 Y at 3.46 to 3.83 Å", "Sn1": "2 Mg at 2.88 and 3.56 Å, 1 Sn at 2.91 Å and 6 Y (2 at 3.06, 2 at 3.10 and 2 at 3.34 Å)", "Sn2": "1 Sn at 2.91 Å, 2 Mg at 2.98 and 2.99 Å and 6 Y (2 at 3.18, 2 at 3.25 and 2 at 3.37 Å)", "Sn3": "7 Y at 3.01 to 3.36 Å, 1 Sn at 3.07 Å and 1 Mg at 3.31 Å"}, "lowest_mixture_of_other_formulas": [{"formula": "YSn", "space_group": "Cmcm", "share_of_atoms": 0.667, "formation_energy_eV_per_atom": -0.853, "structure_is_by_analogy": true}, {"formula": "YMgSn", "space_group": "I4/mmm", "share_of_atoms": 0.333, "formation_energy_eV_per_atom": -0.678, "structure_is_by_analogy": true}], "energy_above_that_mixture_meV_per_atom": -2}, "notes_on_the_results": {"notes": ["The relaxed crystal is itself among the listed phases, one built by analogy with a form of Tb₄MgGe₄.", "No lower state came from starting with parallel or opposed spins."]}, "run_times": {"relaxation_and_ground_state": ["The learned potential PET-MAD, first guess at the structure, which DFT may not use (36 atoms): 10 s on 4 vCPUs (AMD EPYC).", "r²SCAN single point, 13 runs: from 16 s (36 atoms, 48 k-points, light settings) to 1.7 min (72 atoms, 24 k-points, spin-polarised, light settings) on 16 vCPUs, summing to 12 min.", "r²SCAN relaxation (36 atoms, 48 k-points, 5 steps): 19 s on 16 vCPUs (AMD EPYC).", "r²SCAN single point with band energies (36 atoms, 48 k-points, bands at 70 k-points): 31 s on 16 vCPUs (AMD EPYC).", "r²SCAN single point with density of states (36 atoms, 24 k-points, 192-point k-mesh for the density of states): 82 s on 16 vCPUs (Intel Xeon).", "r²SCAN+SOC single point with density of states (36 atoms, 24 k-points, 192-point k-mesh for the density of states): 3.3 min on 16 vCPUs (Intel Xeon).", "Together these used 4.7 vCPU-hours."]}}